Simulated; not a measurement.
{"formula": "FeIn2SbO7", "space_group": "Imma", "property": "magnetic ordering temperature, exchange couplings and magnons", "method": {"name": "r²SCAN linear response, with a classical Monte Carlo", "program": "The DFT code and UppASD 6.0.2"}, "notes": ["The spins are turned slightly, with all the electrons free to relax, and the energy is mapped on E = −Σ J e·e over pairs of unit vectors, so a positive J favours parallel spins.", "The magnons are from linear spin-wave theory without anisotropy.", "The response leaves out the U with which the crystal was relaxed.", "The Curie–Weiss temperature is much rougher than an ordering temperature, and can have the wrong sign where couplings compete.", "A coupling's neighbours are the number of such pairs that an atom of its first site has, on average.", "With the same couplings, quantum spins S would have mean-field and Curie–Weiss temperatures (S + 1)/S times as large as these classical ones.", "The values leave out spin–orbit coupling.", "The remaining notes are on the crystal's structure and ground state.", "In our tests on oxides, the gap in r²SCAN with a U missed measured ones by 0.5 eV on average, and was about as often too wide as too narrow.", "r²SCAN+U can choose the wrong magnetic order, or give one to a crystal that really has none."], "structure": {"cell": {"a": 7.099, "b": 7.174, "c": 10.047}, "sites": [["Fe", "4c", 0.25, 0.25, 0.25], ["In", "4a", 0, 0, 0], ["In", "4d", 0.25, 0.25, 0.75], ["Sb", "4b", 0, 0, 0.5], ["O", "4e", 0, 0.25, 0.1502], ["O", "4e", 0, 0.25, 0.576], ["O", "4e", 0, 0.25, 0.8678], ["O", "16j", 0.2051, 0.0322, 0.372]], "relaxed_in": "r²SCAN+U (U = 2.5 eV on Fe)", "starting_structure": "a calculated one from the Alexandria database"}, "values": {"neel_temperature_K": 102, "mean_field_temperature_K": 192, "curie_weiss_temperature_K": -169, "model_keeps_the_order": true, "magnon_bandwidth_meV": 22, "fastest_magnon_speed_km_per_s": 11, "slowest_magnon_speed_km_per_s": 5.2, "mean_spins_with_what_they_induce_μB": {"Fe": 4.92}, "chief_couplings": [{"pair": "Fe–Fe", "distance_Å": 3.55, "neighbours": 2, "spins": "opposed", "J_meV": -19.0}, {"pair": "Fe–Fe", "distance_Å": 6.17, "neighbours": 4, "spins": "opposed", "J_meV": -1.8}, {"pair": "Fe–Fe", "distance_Å": 7.1, "neighbours": 2, "spins": "parallel", "J_meV": 1.6}]}, "ground_state": {"method": "r²SCAN+U", "program": "dft", "energy_above_hull_meV_per_atom": 84, "magnetic_order": "antiferromagnetic"}, "notes_on_the_results": {"notes": ["In this calculation it is an insulator.", "All of one atom's couplings add up to: Fe +49.6 meV. In such a sum each counts as positive where it favours this order. The model fades them out between 7 and 14 Å, and each sum is of the faded ones, though the chief couplings are given whole. In the model, parallel spins lie 47 meV per spin above this order, with the structure held.", "In the model this order is stable against every small turn, so no spiral, canting or other order lies lower.", "The response is on a k-mesh of 125 points, with a smearing of 0.05 eV.", "For Cr, Mn, Fe and Ni, r²SCAN's couplings are usually too strong (judging by Alaei et al., arXiv:2504.15764). Classical spins order too low, which partly hides that in the temperature."]}, "run_times": {"this_property": ["r²SCAN single point (22 atoms, 72 k-points, spin-polarised, light settings): 8 s on 16 vCPUs (AMD EPYC).", "r²SCAN single point with exchange couplings (22 atoms, 5×5×5 k-mesh, spin-polarised): 5.4 min on 16 vCPUs (Intel Xeon).", "UppASD, classical Heisenberg Monte Carlo temperature scan with the model's ground state and spin waves (2 spins and 90 couplings per cell, supercells of some thousands of spins): 1.7 min on 2 vCPUs (AMD EPYC).", "Together these used 91 vCPU-minutes."]}}